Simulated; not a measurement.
{"formula": "LiBO2", "space_group": "I-42d", "property": "point defect", "of": {"defect": "interstitial Li"}, "method": {"name": "HSE06 supercell at one k-point, with the atoms held where r²SCAN left them after a search in PBEsol, and corrected for its size", "program": "VASP 6.6.1, with our DFT code for the band gap and the permittivities, and pydefect 0.10.1 for the correction"}, "notes": ["Charges from +1 to −1 were calculated, in a supercell of 128 atoms whose images lie 10.6 Å apart. There, at one mean-value k-point, away from Γ, VASP relaxed six defect structures with PBEsol, and then, with r²SCAN, the best at each charge that the defect held. A relaxation stops, often at its first step in the second functional, once it is predicted to gain under 4 meV more in the first or 8 meV in the second, and that gain is counted. One that runs out of steps may have up to 50 meV left. The size correction (after Kumagai and Oba) uses a static permittivity of 6.5 to 9.9 by axis.", "Only its likeliest places were calculated, so a lower one may have been missed. Only the nearest neighbours are listed, so longer bonds may be left out.", "The remaining notes are on the crystal's structure and ground state.", "The measured crystal that matches it was made under high pressure, and may be only metastable at normal pressure.", "The gap in r²SCAN is typically 20 to 30% too narrow, by our tests."], "caution": "Some of these results are doubtful; see the notes after them.", "values": {"host_band_gap_eV": 9.21, "stable_charges": [1, 0], "transition_levels": [{"charges": "+1/0", "above_valence_band_eV": 9.08, "below_conduction_band_eV": 0.13, "kind": "shallow donor"}]}, "structure": {"cell": {"a": 4.177, "c": 6.535}, "sites": [["Li", "4a", 0, 0, 0], ["B", "4b", 0, 0, 0.5], ["O", "8d", 0.3412, 0.25, 0.125]], "relaxed_in": "r²SCAN", "starting_structure": "a measured one from the Crystallography Open Database"}, "ground_state": {"method": "r²SCAN", "program": "our DFT code", "energy_above_hull_meV_per_atom": 0, "magnetic_order": "none"}, "notes_on_the_results": {"notes": ["VASP then ran HSE06 on two of the defect's structures and on the perfect cell, with the atoms held. Those are the states that were stable in r²SCAN or might become so, and the hybrid hasn't tested any other charge. The valence-band top is the perfect cell's highest level, moved by r²SCAN's step from its k-point to the true top, and the gap of 9.2 eV is HSE06's by our DFT code.", "As the Fermi level rises through the gap, the defect's charge goes from +1 to 0. (+1/0) is shallow: no deeper state of its electron was found, and a hydrogen-like model with a calculated band mass of 0.53 free-electron masses binds it by roughly 0.13 eV. No negative state was found to be stable in the gap.", "Counting from the valence-band top, the study from r²SCAN's energies, in the same gap, has (+1/0) shallow, about 0.13 eV from the conduction-band bottom by a hydrogen-like model.", "At a charge of +1, it has 4 O at 1.79 to 1.88 Å and 1 Li at 2.02 Å, and one Li atom has moved 1.0 Å away from it.", "In HSE06 some of the charge is in a band at a charge of 0, so that state is left out.", "These further numbers aren't settled. A state at a charge of 0 isn't counted, since some of the charge is in a band. If it is counted, then by HSE06's own states, at +1 and 0, (+1/0) lies 0.01 eV below the conduction-band bottom. The energy of so spread an electron depends on the cell. At its one k-point, the perfect crystal's lowest empty level lies 0.39 eV above the conduction-band bottom, and the electron gains up to 0.14 eV by exchange with itself.", "A shallow level's depth isn't the hybrid's own, since the model takes its mass and permittivity from the study in r²SCAN. HSE06 often makes so wide a gap too narrow, by a few tenths of an eV or, in the widest, by over 2 eV, so levels may lie further from one edge or both than is given, and one just inside the true gap may be missed."], "on_the_method": {"known_error": "This sort of defect wasn't checked systematically, but donors' levels deeper than 0.1 eV were 0.3 eV from measured ones on average, and anion vacancies' 0.5 eV."}}, "run_times": {"this_property": ["Our DFT code, r²SCAN single point (8 atoms, 144 k-points): 5 s on 4 vCPUs (AMD EPYC).", "Our DFT code, HSE06 single point with band energies (8 atoms, 5×5×5 k-mesh, bands at 3 k-points): 12 s on 16 vCPUs (AMD EPYC).", "Our DFT code, r²SCAN single point with band energies (8 atoms, 7×7×7 k-mesh, bands at 4 k-points): 5 s on 4 vCPUs (AMD EPYC).", "Our DFT code, r²SCAN DFPT Γ-point phonons, permittivity and Born charges with their ground state (8 atoms, 144 k-points, further k-points of its own for the field's response): 16 s on 4 vCPUs (AMD EPYC).", "pydefect, finite-size charge corrections, 7 runs: 2 to 3 s each on 4 vCPUs (AMD EPYC), summing to 17 s.", "Its runs, timed or not, include those on the perfect crystal, and the semilocal search for the defect's structures."]}}